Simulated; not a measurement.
{"formula": "NaAs4O6Br", "space_group": "Pnma", "property": "band gap", "method": {"name": "HSE06, without phonons or spin–orbit coupling, but for the values that name the coupling", "program": "dft", "known_error": "In our tests on crystals other than halides to which it gave 4 to 6 eV, HSE06 missed 14 measured band gaps by 0.4 eV on average, nearly always too narrow, and 28 edges of absorption by as much, either way."}, "notes": ["HSE06's band edges were sought on its k-mesh, at points where the ground state's bands lie at or near their edges, and where its own levels pointed to a narrower gap. So a place that symmetry doesn't fix is usually taken from those bands, and is only rough.", "Coordinates of k are in the reciprocal axes of the conventional cell."], "structure": {"cell": {"a": 18.675, "b": 5.237, "c": 7.992}, "sites": [["Na", "4c", 0.0567, 0.25, 0.0942], ["As", "4c", 0.0449, 0.25, 0.6486], ["As", "4c", 0.1791, 0.25, 0.4069], ["As", "4c", 0.3337, 0.25, 0.7072], ["As", "4c", 0.3863, 0.25, 0.3304], ["O", "4c", 0.1389, 0.25, 0.61], ["O", "4c", 0.4051, 0.25, 0.5502], ["O", "8d", 0.0463, 0.5011, 0.8028], ["O", "8d", 0.1214, 0.0013, 0.3229], ["Br", "4c", 0.2156, 0.25, 0.0004]], "relaxed_in": "r²SCAN+rVV10", "starting_structure": "a measured one from the Crystallography Open Database"}, "values": {"band_gap_eV": 4.32, "gap_type": "indirect", "valence_top_at": "Γ", "conduction_bottom_at": "near k = (0, 0, 0.33)", "least_direct_gap_eV": 4.42, "least_direct_gap_at": "near k = (0, 0, 0.17)", "band_gap_with_spin_orbit_eV": 4.3}, "ground_state": {"method": "r²SCAN+rVV10", "program": "dft", "energy_above_hull_meV_per_atom": 0, "band_gap_eV": 3.58, "magnetic_order": "none"}, "notes_on_the_results": {"notes": ["At their nearest, the two edges' k-points lie 0.26 Å⁻¹ apart.", "The gap with spin–orbit coupling is HSE06's, less the 0.02 eV that the coupling takes from the gap in r²SCAN on this structure."]}, "run_times": {"this_property": ["HSE06 single point with band energies (48 atoms, 8 k-points, bands at 8 k-points): 56 s on 32 vCPUs (AMD EPYC).", "r²SCAN single point (48 atoms, 12 k-points): 19 s on 4 vCPUs (AMD EPYC).", "r²SCAN single point (48 atoms, 48 k-points): 15 s on 16 vCPUs (AMD EPYC).", "r²SCAN single point with band energies, 3 runs (48 atoms, 12 k-points): from 12 s (bands at 7 k-points) to 32 s (bands at 36 k-points) on 16 vCPUs (AMD EPYC), summing to 63 s.", "r²SCAN+SOC single point with band energies (48 atoms, 12 k-points, with a search for the band edges over many further k-points): 43 s on 16 vCPUs (AMD EPYC).", "Together these used 63 vCPU-minutes.", "Of these, the runs added for a study of the band edges with spin–orbit coupling (methods run: r²SCAN, r²SCAN+SOC) used 34 vCPU-minutes.", "A calculation may also rest on runs that weren't added for it."]}}